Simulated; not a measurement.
{"material": "amorphous SiO₂/largely crystalline HfO₂ with an oxide layer of 75% P and 25% Pa", "family": "dipole layers between amorphous silica and largely crystalline hafnia", "design": {"dopant": "P", "codopant": "Pa", "share": 25}, "added_cations_1e14_per_cm2": {"P": 5.44, "Pa": 1.81}, "method": "Learned potentials made this structure. NEP89 quenched the two films, and PET-MAD relaxed them, and then, with every mass set to 25 u, melted the middle of the stack at 5000 K, held it at 3200 K for 4.5 ps, cooled it to 1400 K in 9 ps and then to 100 K, and relaxed it. r²SCAN at 500 eV (PAW, Γ point, dipole correction) then relaxed it for up to 12 steps, towards 0.12 eV/Å. Atoms tagged 0 stayed where the potentials put them, and those tagged 2 moved as one body. The undoped stacks' and crystalline oxides' values were calculated beforehand in the DFT code, with the same PAW files. A threshold shift is the vacuum step of a blank, which is the same stack with a layer of HfO₂, less this stack's. In trials with P alone, no chain of bonds joined the silica to the hafnia in 3 of 16 cells. The shift of such a cell is that of two separate faces with the oxide between them, and not of a bonded gate stack.", "check_against_measurements": "This method missed its check: for six elements, differences between mean shifts were 0.32 V off, where 0.25 was allowed and predicting no change gives 0.44. That supports a large change's direction, and not its size. The other quantities are unchecked. No measured shift was compared for P. No measured shift was compared for Pa.", "limits": "There is no silicon channel, gate metal or fixed charge, and the layer was put at the interface by hand. The potentials have no explicit long-range electrostatics. PET-MAD's energies favour large dipoles more than r²SCAN's do, so it probably exaggerates differences between layers. The slab's free faces can set its gap. The melt's height is fixed by an assumed volume for each oxide, which the added thickness mostly repeats.", "note": "This is one small glass. Its step scatters from glass to glass by 0.6 to 1.2 V, depending on the layer, so only the mean of many is a prediction. A state's shares are as the DFT code divides it among the atoms, and another division would give other shares.", "zero_of_the_shifts": "The blank only adds HfO₂ to HfO₂, which should shift nothing, yet its vacuum step lies 0.26 ± 0.05 V from that of the stack with no layer, for an unknown cause. So the zero of these shifts is unsure by about that much, and those from the blank were mostly more negative than the measured ones.", "threshold_shift_of_all_cells_V": {"mean": -0.594, "standard_error": 0.094, "cells": 126, "mean_from_the_stack_with_no_layer": -0.326}, "r2SCAN": {"vacuum_step_hafnia_less_silica_eV": 1.831, "slab_gap_eV": 2.232, "highest_filled_state_shares": {"O": 0.95, "Si": 0.0, "Hf": 0.05, "P": 0.0, "Pa": 0.0}, "lowest_empty_state_shares": {"O": 0.69, "Si": 0.31, "Hf": 0.0, "P": 0.0, "Pa": 0.0}, "threshold_shift_V": -3.196, "largest_force_left_eV_per_angstrom": 0.089, "dopants": {"P": {"effective_coordination_number": 3.87, "oxygen_bond_angstrom": 1.538, "share_of_its_oxygens_on_Si": 0.13, "share_of_its_oxygens_on_Hf": 0.65}, "Pa": {"effective_coordination_number": 4.91, "oxygen_bond_angstrom": 2.148, "share_of_its_oxygens_on_Si": 0.0, "share_of_its_oxygens_on_Hf": 0.7}}, "Si_O_Si_bridges": 45, "oxygens_on_one_Si": 5, "O_O_bonds": 0}, "structure_from_the_learned_potentials": {"cell_angstrom": [10.5, 10.5, 30.0], "elements": "O O O O O Si Si O Si Si Si Si O O O O O O Si O O O Si O Si Si O Si Si O O O O O O Si O O O O Si O O O O Si Si Si O O O Si Si Si O O O O O O O Si O O O Si O O Si Si O O Hf O O O Hf Hf O O O O Hf O O Hf O O Hf O Hf O O O Hf O O O O O Hf Hf O O O O O O O Hf O O O O O O O Hf Hf Hf Hf O O O O O Hf O O Hf Hf O O Hf Hf O O Hf Hf O Hf Hf O O O O P P O O O O O O Pa Pa O O O O O O O O O P P O O O P P", "tags": "0001110111010010110000111011001110100011000101001010110000100111100011111221121121211121112222111222211222222112111211222111222222121121121112211111111111111111111111111111", "positions_angstrom": [[0.65, 7.372, 8.503], [7.923, 1.244, 8.732], [8.606, 9.774, 5.719], [2.198, 3.339, 12.908], [3.008, 9.976, 10.851], [7.767, 6.715, 9.922], [7.054, 9.508, 6.162], [6.533, 6.862, 10.951], [7.928, 2.829, 9.078], [5.92, 6.258, 12.38], [3.577, 5.791, 7.094], [3.22, 9.79, 12.497], [9.646, 9.429, 8.027], [1.666, 3.479, 5.167], [8.878, 7.933, 10.044], [0.365, 2.667, 7.265], [0.041, 4.477, 11.902], [2.146, 6.7, 10.791], [6.63, 6.561, 6.897], [2.725, 1.775, 6.788], [2.504, 6.864, 6.495], [7.392, 6.573, 8.342], [2.687, 2.052, 12.081], [1.513, 1.592, 11.025], [6.561, 3.326, 13.207], [6.426, 0.661, 8.469], [5.649, 0.702, 9.902], [9.842, 4.425, 10.492], [10.016, 9.482, 6.458], [9.395, 3.806, 5.394], [9.215, 3.021, 10.047], [8.603, 5.433, 10.387], [10.08, 9.512, 17.829], [0.58, 0.2, 6.276], [6.584, 2.123, 12.087], [1.262, 1.297, 7.278], [8.175, 3.65, 7.707], [7.003, 2.709, 5.468], [6.45, 3.154, 9.749], [4.311, 6.618, 12.346], [0.353, 3.848, 6.118], [1.536, 0.612, 8.707], [5.041, 6.431, 7.186], [4.085, 2.371, 11.249], [3.737, 4.37, 6.348], [2.723, 6.886, 12.35], [5.783, 1.675, 5.777], [3.136, 2.977, 5.783], [8.06, 3.742, 13.75], [4.432, 2.27, 5.05], [2.796, 0.753, 13.059], [7.929, 3.869, 6.121], [1.688, 5.992, 9.462], [1.645, 0.178, 10.245], [6.676, 9.743, 7.734], [6.801, 7.912, 5.992], [5.627, 1.62, 7.412], [6.175, 0.134, 5.335], [6.723, 6.827, 13.651], [0.434, 5.36, 6.735], [0.163, 8.031, 6.042], [10.11, 8.636, 9.323], [0.494, 9.485, 10.35], [6.026, 4.643, 12.397], [2.387, 8.414, 12.771], [0.928, 6.899, 6.948], [2.892, 5.455, 8.525], [7.207, 5.324, 6.01], [5.641, 2.108, 10.776], [1.051, 4.454, 13.154], [0.541, 4.906, 9.483], [1.852, 5.873, 13.261], [1.218, 4.874, 20.944], [1.523, 0.15, 22.937], [10.267, 8.256, 24.947], [4.101, 5.569, 16.569], [7.408, 7.435, 15.419], [3.27, 1.567, 23.421], [3.257, 1.552, 21.297], [6.82, 6.531, 21.179], [6.772, 0.197, 24.892], [1.165, 1.146, 18.942], [10.268, 6.816, 23.424], [9.222, 3.064, 18.724], [5.551, 2.829, 14.33], [8.582, 5.398, 20.796], [5.019, 7.93, 23.134], [2.762, 6.363, 18.492], [1.612, 0.472, 20.752], [1.074, 3.145, 17.048], [5.02, 9.403, 24.522], [8.53, 5.402, 22.938], [3.269, 0.198, 24.893], [8.516, 7.928, 23.136], [2.618, 7.326, 16.649], [1.4, 5.613, 16.532], [2.889, 8.816, 17.864], [6.766, 8.256, 24.95], [5.019, 2.682, 23.13], [6.771, 5.446, 24.893], [5.02, 4.153, 24.521], [4.746, 5.527, 20.584], [6.281, 9.348, 20.767], [10.272, 5.447, 24.897], [3.27, 5.448, 24.895], [3.27, 8.258, 24.948], [8.53, 0.15, 22.938], [1.522, 5.4, 22.938], [10.272, 0.196, 24.895], [6.873, 7.992, 19.631], [10.007, 3.859, 21.132], [8.52, 2.679, 23.135], [3.131, 6.578, 21.279], [0.907, 8.998, 19.975], [5.372, 5.002, 18.678], [1.519, 7.928, 23.137], [8.94, 8.482, 19.826], [2.592, 4.36, 17.885], [3.268, 6.818, 23.422], [6.767, 6.817, 23.424], [1.52, 9.403, 24.523], [6.254, 9.11, 15.12], [4.93, 7.346, 19.608], [0.778, 4.754, 18.982], [5.024, 0.154, 22.937], [10.271, 3.006, 24.945], [8.52, 9.402, 24.523], [6.768, 3.007, 24.946], [1.522, 2.679, 23.133], [1.522, 4.152, 24.522], [8.54, 2.284, 20.601], [3.272, 3.006, 24.947], [3.359, 9.694, 20.645], [2.976, 8.02, 19.644], [6.769, 1.569, 23.422], [10.423, 6.417, 21.253], [10.298, 1.291, 21.295], [8.523, 4.152, 24.522], [5.06, 0.424, 20.854], [6.75, 1.482, 21.345], [5.287, 2.212, 16.186], [10.271, 1.566, 23.421], [5.021, 5.403, 22.936], [3.809, 2.898, 17.199], [4.511, 0.346, 15.483], [6.919, 9.354, 18.015], [10.29, 9.254, 16.204], [4.809, 9.486, 14.875], [0.096, 0.185, 15.824], [8.815, 6.077, 15.891], [6.219, 4.139, 16.532], [0.191, 7.254, 18.369], [9.063, 3.051, 15.937], [8.407, 5.953, 18.85], [10.231, 1.696, 17.525], [9.896, 5.237, 17.405], [6.933, 1.156, 16.89], [8.941, 8.78, 15.684], [9.799, 1.898, 13.718], [8.14, 0.795, 19.046], [6.298, 6.653, 16.941], [3.132, 4.286, 20.082], [3.87, 8.351, 15.294], [7.363, 3.885, 20.673], [4.656, 9.566, 13.257], [6.897, 0.378, 18.222], [5.52, 5.32, 17.18], [0.01, 4.243, 14.382], [5.57, 0.808, 18.887], [0.896, 8.28, 15.906], [10.243, 8.491, 19.081], [9.356, 3.101, 14.426]]}, "structure_after_r2SCAN": {"cell_angstrom": [10.5, 10.5, 30.0], "elements": "O O O O O Si Si O Si Si Si Si O O O O O O Si O O O Si O Si Si O Si Si O O O O O O Si O O O O Si O O O O Si Si Si O O O Si Si Si O O O O O O O Si O O O Si O O Si Si O O Hf O O O Hf Hf O O O O Hf O O Hf O O Hf O Hf O O O Hf O O O O O Hf Hf O O O O O O O Hf O O O O O O O Hf Hf Hf Hf O O O O O Hf O O Hf Hf O O Hf Hf O O Hf Hf O Hf Hf O O O O P P O O O O O O Pa Pa O O O O O O O O O P P O O O P P", "tags": "0001110111010010110000111011001110100011000101001010110000100111100011111221121121211121112222111222211222222112111211222111222222121121121112211111111111111111111111111111", "positions_angstrom": [[0.65, 7.372, 8.503], [7.923, 1.244, 8.732], [8.606, 9.774, 5.719], [2.262, 3.348, 12.865], [3.036, 9.966, 10.791], [7.782, 6.697, 9.922], [7.054, 9.508, 6.162], [6.529, 6.819, 10.905], [7.933, 2.827, 9.089], [5.95, 6.18, 12.338], [3.577, 5.791, 7.094], [3.291, 9.773, 12.437], [9.646, 9.429, 8.027], [1.666, 3.479, 5.167], [8.885, 7.919, 10.026], [0.365, 2.667, 7.265], [0.141, 4.534, 11.846], [2.16, 6.673, 10.796], [6.63, 6.561, 6.897], [2.725, 1.775, 6.788], [2.504, 6.864, 6.495], [7.392, 6.573, 8.342], [2.716, 2.035, 12.072], [1.534, 1.584, 11.015], [6.592, 3.258, 13.145], [6.426, 0.661, 8.469], [5.633, 0.682, 9.874], [9.873, 4.415, 10.483], [10.016, 9.482, 6.458], [9.395, 3.806, 5.394], [9.233, 3.015, 10.037], [8.634, 5.418, 10.358], [10.225, 9.417, 17.561], [0.58, 0.2, 6.276], [6.624, 2.051, 12.019], [1.262, 1.297, 7.278], [8.175, 3.65, 7.707], [7.003, 2.709, 5.468], [6.442, 3.137, 9.714], [4.347, 6.551, 12.3], [0.353, 3.848, 6.118], [1.536, 0.612, 8.707], [5.041, 6.431, 7.186], [4.092, 2.367, 11.201], [3.737, 4.37, 6.348], [2.776, 6.871, 12.354], [5.783, 1.675, 5.777], [3.136, 2.977, 5.783], [8.109, 3.634, 13.64], [4.432, 2.27, 5.05], [2.846, 0.723, 13.017], [7.929, 3.869, 6.121], [1.699, 5.96, 9.487], [1.663, 0.171, 10.246], [6.676, 9.743, 7.734], [6.801, 7.912, 5.992], [5.627, 1.62, 7.412], [6.175, 0.134, 5.335], [6.798, 6.724, 13.568], [0.434, 5.36, 6.735], [0.163, 8.031, 6.042], [10.114, 8.633, 9.328], [0.513, 9.476, 10.333], [6.063, 4.564, 12.303], [2.449, 8.407, 12.719], [0.928, 6.899, 6.948], [2.892, 5.455, 8.525], [7.207, 5.324, 6.01], [5.64, 2.085, 10.755], [1.113, 4.453, 13.138], [0.548, 4.882, 9.427], [1.904, 5.872, 13.269], [1.298, 4.823, 20.743], [1.588, 0.144, 22.705], [10.332, 8.25, 24.715], [4.244, 5.45, 16.311], [7.553, 7.368, 15.301], [3.336, 1.561, 23.188], [3.306, 1.531, 21.065], [6.916, 6.518, 20.93], [6.837, 0.191, 24.659], [1.355, 1.049, 18.715], [10.334, 6.81, 23.191], [9.405, 2.946, 18.461], [5.551, 2.764, 14.23], [8.674, 5.382, 20.572], [5.084, 7.924, 22.901], [2.944, 6.298, 18.264], [1.693, 0.397, 20.554], [1.169, 3.052, 16.862], [5.085, 9.397, 24.29], [8.596, 5.396, 22.705], [3.335, 0.192, 24.661], [8.582, 7.922, 22.903], [2.744, 7.217, 16.435], [1.554, 5.499, 16.325], [2.915, 8.75, 17.607], [6.831, 8.25, 24.718], [5.084, 2.676, 22.898], [6.836, 5.44, 24.66], [5.085, 4.147, 24.288], [4.803, 5.52, 20.38], [6.341, 9.403, 20.576], [10.338, 5.441, 24.665], [3.335, 5.442, 24.663], [3.336, 8.252, 24.715], [8.596, 0.144, 22.705], [1.587, 5.394, 22.706], [10.337, 0.19, 24.663], [6.892, 8.037, 19.476], [10.078, 3.827, 20.915], [8.585, 2.673, 22.903], [3.175, 6.565, 21.034], [0.956, 8.929, 19.743], [5.428, 4.955, 18.486], [1.584, 7.922, 22.904], [9.012, 8.325, 19.495], [2.726, 4.282, 17.729], [3.333, 6.812, 23.19], [6.832, 6.811, 23.191], [1.585, 9.397, 24.29], [6.418, 9.074, 14.897], [5.005, 7.351, 19.405], [0.939, 4.676, 18.773], [5.09, 0.148, 22.704], [10.337, 3.0, 24.712], [8.585, 9.396, 24.29], [6.833, 3.001, 24.714], [1.588, 2.673, 22.901], [1.587, 4.146, 24.29], [8.629, 2.253, 20.369], [3.337, 3.0, 24.714], [3.461, 9.68, 20.354], [3.04, 7.993, 19.406], [6.834, 1.563, 23.189], [10.515, 6.382, 20.993], [10.389, 1.26, 21.038], [8.588, 4.146, 24.289], [5.12, 0.479, 20.618], [6.809, 1.502, 21.096], [5.395, 2.107, 16.103], [10.336, 1.56, 23.188], [5.086, 5.397, 22.704], [3.911, 2.78, 17.073], [4.622, 0.249, 15.348], [6.992, 9.295, 17.788], [10.45, 9.172, 15.929], [4.962, 9.412, 14.718], [0.294, 0.098, 15.562], [8.943, 6.034, 15.678], [6.353, 4.021, 16.405], [0.332, 7.145, 18.1], [9.184, 2.78, 15.722], [8.641, 5.731, 18.569], [10.409, 1.542, 17.348], [10.046, 5.077, 17.181], [7.106, 1.056, 16.635], [9.086, 8.742, 15.411], [9.93, 1.91, 13.356], [8.265, 0.715, 18.821], [6.414, 6.558, 16.768], [3.243, 4.24, 19.91], [4.048, 8.243, 15.096], [7.482, 3.856, 20.38], [4.761, 9.548, 13.091], [7.024, 0.322, 17.984], [5.629, 5.225, 16.991], [0.039, 4.175, 14.307], [5.693, 0.813, 18.607], [1.025, 8.166, 15.625], [10.348, 8.37, 18.812], [9.439, 2.975, 14.234]]}, "run_times": ["melt and quench of 2 cells with the learned potential PET-MAD, 64 runs (172 atoms): 2,131 to 17,304 s each on 4 vCPUs (AMD EPYC, Intel Xeon).", "r²SCAN relaxation, 128 runs (172 atoms): 285 to 2,963 s each on 16 vCPUs (AMD EPYC, Intel Xeon).", "HSE06 single point, 4 runs (172 atoms): 396 to 627 s each on 16 vCPUs (AMD EPYC)."]}